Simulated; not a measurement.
{"formula": "La2Ru3Ga9", "space_group": "Cmcm", "property": "orbital make-up of the electronic states", "method": {"name": "r²SCAN, with Löwdin's projections of the states", "program": "our DFT code", "known_error": "In our tests on 61 crystals, our DFT code and VASP agreed within 0.05 eV on a centre and 1 point on a share nine times in ten, but another choice of orbitals often changes a share by 10 to 60% of itself, and typically moves a centre by 0.1 eV, or by 0.3 for an early metal's d and 0.7 for a metal's p."}, "notes": ["Our DFT code projects the states on free atoms' orbitals, made orthogonal by Löwdin's method, and our own script averages over energy, so counts and shares are approximate.", "A shell's centre is the mean energy of the middle 80% of its filled states, over all its element's atoms, and its marks are the means around their 10% and 90% points. Its count includes its share of the bonds, so a formally empty shell has one too.", "Energies are from the Fermi level, and states are counted down to −12 eV, or −17 for La 5d, Ga 4s and Ga 4p. A shell may have gaps between its marks, so its centre is a mean and needn't be a level. Weight in a distant band can pull a mark far out, and the centre too.", "Densities of states are of both spins, and are converged to about 5%, except beside narrow peaks and in dips. Those at the Fermi level are averaged over about 0.1 eV, so beside a steep edge they take in its tail.", "The rest of the states lies in shells that aren't named, such as most elements' outer s, or in no orbital, as between the atoms. Most metals' empty p shells aren't projected on, so their neighbours' counts and shares take in part of that weight.", "The d shell of La is wide enough to take in part of the neighbours' states, so its weight in the filled states and at the Fermi level can be too high.", "The f shell of La is empty in the free atom, so its count is mixed in from other states, and its weight in the filled states and at the Fermi level depends much on the projection."], "values": {"filled_shells": {"La 5d": {"electrons_per_atom": 2.3, "centre_eV": -2.66, "lower_mark_eV": -6.9, "upper_mark_eV": -0.5}, "La 4f": {"electrons_per_atom": 0.2, "centre_eV": -1.63, "lower_mark_eV": -4.8, "upper_mark_eV": -0.3}, "Ru 4d": {"electrons_per_atom": 7.5, "centre_eV": -1.99, "lower_mark_eV": -4.4, "upper_mark_eV": -0.7}, "Ga 4s": {"electrons_per_atom": 1.0, "centre_eV": -6.45, "lower_mark_eV": -9.6, "upper_mark_eV": -2.7}, "Ga 4p": {"electrons_per_atom": 2.0, "centre_eV": -3.48, "lower_mark_eV": -9.1, "upper_mark_eV": -0.7}}, "states_at_the_fermi_level_per_eV_per_atom": 0.49, "mean_states_per_eV_per_atom_in_ranges_from_the_fermi_level": {"−1.5 to 0 eV": 0.71, "−0.3 to 0 eV": 0.35, "0 to 0.3 eV": 0.47, "0 to 1.5 eV": 0.27}, "shares_at_the_fermi_level_percent": {"Ga 4p": 36, "Ru 4d": 34, "La 5d": 20, "Ga 4s": 4, "La 4f": 3, "the rest": 4}, "states_at_the_fermi_level_per_eV_per_atom_of_its_element": {"La 5d": 0.7, "La 4f": 0.096, "Ru 4d": 0.77, "Ga 4s": 0.029, "Ga 4p": 0.27}}, "structure": {"cell": {"a": 12.914, "b": 7.657, "c": 9.948}, "sites": [["La", "8g", 0.1622, 0.1627, 0.25], ["Ru", "4a", 0, 0, 0], ["Ru", "8e", 0.3245, 0, 0], ["Ga", "4c", 0, 0.86, 0.25], ["Ga", "8f", 0, 0.3425, 0.0546], ["Ga", "8g", 0.104, 0.5565, 0.25], ["Ga", "16h", 0.1614, 0.1772, 0.5703]], "relaxed_in": "r²SCAN", "starting_structure": "a calculated one from the Materials Project"}, "ground_state": {"method": "r²SCAN", "program": "our DFT code", "energy_above_hull_meV_per_atom": 26, "magnetic_order": "none"}, "notes_on_the_results": {"notes": ["Within 1.5 eV of the Fermi level the density of states, per eV and atom and averaged over about 0.1 eV, is highest (1.19) at −1.40 eV. It stays above half of that from −2.53 to −0.68 eV, which reaches beyond those 1.5 eV. Within 1.5 eV of the Fermi level it is lowest (0.096) at +1.20 eV."]}, "run_times": {"this_property": ["Our DFT code, r²SCAN single point with density of states (28 atoms, 144 k-points, 700-point k-mesh for the density of states): 4.2 min on 16 vCPUs (Intel Xeon)."]}}